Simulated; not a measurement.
{"formula": "Hg7InS6Cl5", "space_group": "P-1", "property": "relaxed structure and ground state", "method": {"name": "optB86b-vdW", "program": "VASP 6.6.1", "in_general": "The crystal is relaxed with density functional theory in VASP, a plane-wave PAW code, using optB86b-vdW, a nonlocal van der Waals functional, with spin. DFT starts from a learned potential's guess (PET-MAD or PET-OMat) where that lies near the starting structure, and from the starting structure too where the guess goes far. A few collinear magnetic orders are tried wherever a moment survives, and the relaxation keeps the starting symmetry unless such an order lowers it. All this is at 0 K, for perfectly ordered crystals, without zero-point energy, spin–orbit coupling or a Hubbard U. VASP gives the energies, forces and stresses, and our own optimiser moves the atoms and the cell, with the stress corrected for the finite cutoff."}, "values": {"volume_Å3_per_atom": 25.57, "density_g_per_cm3": 6.45, "formation_energy_eV_per_atom": -0.522, "band_gap_eV": 1.46, "least_direct_gap_eV": 1.48, "magnetic_order": "none"}, "structure": {"cell": {"a": 7.469, "b": 10.463, "c": 13.817, "alpha": 109.02, "beta": 105.38, "gamma": 93.32}, "sites": [["Hg", "1a", 0, 0, 0], ["Hg", "1h", 0.5, 0.5, 0.5], ["Hg", "2i", 0.0237, 0.3891, 0.6605], ["Hg", "2i", 0.2151, 0.3661, 0.9424], ["Hg", "2i", 0.2831, 0.1189, 0.5614], ["Hg", "2i", 0.3104, 0.7096, 0.9389], ["Hg", "2i", 0.3725, 0.9586, 0.2295], ["Hg", "2i", 0.3768, 0.4589, 0.2295], ["In", "2i", 0.1171, 0.8622, 0.678], ["S", "2i", 0.0414, 0.4994, 0.8506], ["S", "2i", 0.1323, 0.2885, 0.506], ["S", "2i", 0.1301, 0.8317, 0.0659], ["S", "2i", 0.3626, 0.6261, 0.3923], ["S", "2i", 0.3681, 0.2675, 0.0721], ["S", "2i", 0.3933, 0.9267, 0.6014], ["Cl", "2i", 0.0261, 0.9206, 0.3268], ["Cl", "2i", 0.1383, 0.2067, 0.2485], ["Cl", "2i", 0.2569, 0.6425, 0.6669], ["Cl", "2i", 0.3241, 0.9738, 0.8687], ["Cl", "2i", 0.4852, 0.3203, 0.8307]], "relaxed_in": "optB86b-vdW", "starting_structure": "a measured one from the Crystallography Open Database", "before_relaxation": {"space_group": "P-1", "cell": {"a": 7.374, "b": 10.452, "c": 13.752, "alpha": 109.41, "beta": 105.26, "gamma": 93.75}, "sites": [["Hg", "1a", 0, 0, 0], ["Hg", "1h", 0.5, 0.5, 0.5], ["Hg", "2i", 0.0148, 0.3855, 0.6596], ["Hg", "2i", 0.2109, 0.3607, 0.9411], ["Hg", "2i", 0.2867, 0.1203, 0.5649], ["Hg", "2i", 0.3077, 0.7033, 0.9374], ["Hg", "2i", 0.3717, 0.9579, 0.2282], ["Hg", "2i", 0.3756, 0.4559, 0.2281], ["In", "2i", 0.1152, 0.8596, 0.675], ["S", "2i", 0.0421, 0.4943, 0.851], ["S", "2i", 0.1317, 0.2855, 0.5098], ["S", "2i", 0.1322, 0.8337, 0.0635], ["S", "2i", 0.3645, 0.6214, 0.3912], ["S", "2i", 0.3704, 0.2683, 0.071], ["S", "2i", 0.3945, 0.9292, 0.6024], ["Cl", "2i", 0.0248, 0.9227, 0.3256], ["Cl", "2i", 0.1414, 0.2077, 0.2518], ["Cl", "2i", 0.2512, 0.6418, 0.6649], ["Cl", "2i", 0.3202, 0.9719, 0.8652], ["Cl", "2i", 0.4873, 0.3219, 0.8307]]}}, "measured": ["Measured at an unlisted temperature: a = 7.374 Å, b = 10.452 Å, c = 13.752 Å, α = 109.41°, β = 105.26° and γ = 93.75° (Liu et al., Inorganic Chemistry, 2012; COD 4328966). The relaxed volume is 2.2% larger. In the measured cell, the relaxed fractional coordinates put every atom within 0.07 Å of its measured place."], "notes_on_the_results": {"notes": ["Relaxed Hg₇InS₆Cl₅: space group P-1, 38 atoms in the primitive cell, 25.57 Å³ per atom, 6.45 g/cm³", "Neighbours: Hg1 and Hg2 have 2 S at 2.37 to 2.38 Å (180° apart) [2 more S at 3.46 to 3.50 Å]. Hg3 has 3 S (1 at 2.42, 1 at 2.46 and 1 at 2.76 Å, the nearest two 158° apart) and 1 Cl at 3.05 Å [HgS₃Cl, with angles of 80 to 158°; 1 more Cl at 3.31 Å]. Hg4 has 3 S (1 at 2.39, 1 at 2.42 and 1 at 3.16 Å, the nearest two 166° apart) and 1 Cl at 2.82 Å [HgS₃Cl, with angles of 79 to 166°; 1 more S at 3.80 Å]. Hg5 has 2 S at 2.38 and 2.39 Å (172° apart) and 2 Cl at 3.18 and 3.22 Å [HgS₂Cl₂, all to one side, with angles of 82 to 172°; 1 more Cl at 3.48 Å]. Hg6 has 3 S (1 at 2.45, 1 at 2.55 and 1 at 2.61 Å) and 2 Cl at 3.22 and 3.27 Å [1 more Cl at 3.50 Å]. Hg7 has 2 S at 2.39 and 2.40 Å (176° apart) and 4 Cl at 3.09 to 3.28 Å. Hg8 has 3 S (1 at 2.39, 1 at 2.41 and 1 at 3.13 Å, the nearest two 172° apart) and 3 Cl (1 at 2.92, 1 at 3.15 and 1 at 3.22 Å). In has 4 Cl (1 at 2.51, 2 at 2.56 and 1 at 2.58 Å) and 2 S at 2.64 and 2.70 Å [InCl₄S₂ octahedron, angles 81 to 99°]. S1 has 4 Hg (3 at 2.39 to 2.61 and 1 at 3.13 Å). S2 and S6 have 2 Hg at 2.38 to 2.42 Å and 1 In at 2.64 to 2.70 Å. S3 has 4 Hg (3 at 2.38 to 2.55 and 1 at 3.16 Å). S4 has 3 Hg (1 at 2.37, 1 at 2.39 and 1 at 2.76 Å, the nearest two 94° apart). S5 has 3 Hg (1 at 2.41, 1 at 2.42 and 1 at 2.45 Å). Cl1 has 1 In at 2.58 Å and 4 Hg at 3.18 to 3.31 Å. Cl2 has 1 In at 2.56 Å and 3 Hg (1 at 3.19, 1 at 3.22 and 1 at 3.25 Å). Cl3 and Cl4 have 1 In at 2.51 to 2.56 Å and 2 Hg at 3.05 to 3.22 Å. Cl5 has 4 Hg at 2.82 to 3.27 Å. The shortest Hg–Hg distance is 3.48 Å and Hg–In 3.84 Å.", "Formation energy: −0.522 eV per atom, from β-Hg (space group I4/mmm; optB86b-vdW puts this form 20 meV per atom lower than α-Hg), tetragonal In (space group I4/mmm), orthorhombic S₈ (space group Fddd) and Cl₂ molecules.", "Magnetism: no moments survive from a start with parallel spins.", "Band gap (optB86b-vdW): 1.46 eV, indirect, from the zone-boundary point k = (0, 0.5, −0.5) to Γ. The least direct gap is 1.48 eV, at Γ. Here k is in the reciprocal axes of the conventional cell."]}, "run_times": {"this_calculation": ["The learned potential PET-MAD, first guess at the structure, which DFT may not use (38 atoms): 15 s on 4 vCPUs (AMD EPYC).", "VASP, optB86b-vdW single point (38 atoms, 6 k-points, spin-polarised, light settings): 6.0 min on 32 vCPUs (AMD EPYC).", "The learned potential PET-OMat, finite-difference Hessian to precondition DFT's relaxation, 2 runs (38 atoms): 19 to 22 s each on 4 vCPUs (AMD EPYC).", "VASP, optB86b-vdW relaxation, 2 runs (38 atoms): 17 min (6 k-points, 5 steps) and 48 min (36 k-points, 3 steps) on 32 vCPUs (AMD EPYC).", "VASP, optB86b-vdW single point with band energies (38 atoms, 12 k-points, bands at 103 k-points): 68 min on 32 vCPUs (AMD EPYC).", "Together these used 74 vCPU-hours."]}}